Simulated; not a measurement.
{"formula": "Ca2GeSiN4", "space_group": "I-4", "property": "point defect", "of": {"defect": "Ca vacancy", "site": ["Ca", "2c", 0, 0.5, 0.25]}, "method": {"name": "HSE06 supercell at one k-point, with the atoms held where r²SCAN left them after a search in PBEsol, and corrected for its size", "program": "VASP 6.6.1, with our DFT code for the band gap and the permittivities, and pydefect 0.10.1 for the correction", "known_error": "This sort of defect wasn't checked systematically, but donors' levels deeper than 0.1 eV were 0.3 eV from measured ones on average, and anion vacancies' 0.5 eV; it binds localised holes less deeply than our study in r²SCAN, by up to 2 eV in the widest gaps."}, "notes": ["VASP then ran HSE06 on six of the defect's structures and on the perfect cell, with the atoms held. Those are the states that were stable in r²SCAN or might become so, and the hybrid hasn't tested any other charge. The valence-band top is the perfect cell's highest level, moved by r²SCAN's step from its k-point to the true top, and the gap of 5.0 eV is HSE06's by our DFT code.", "At a charge of 0 or above, the vacancy's holes can bond the anions around it in many ways. So further starting structures brought those anions together, or moved one towards the empty site. The most promising new structures, if any, were also relaxed in r²SCAN, and count where it finds them clearly lower. A still lower one isn't ruled out.", "Only the nearest neighbours are listed, so longer bonds may be left out.", "The remaining notes are on the crystal's structure and ground state.", "The gap in r²SCAN is typically 20 to 30% too narrow, by our tests."], "caution": "Some of these results are doubtful; see the notes after them.", "structure": {"cell": {"a": 5.327, "c": 7.068}, "sites": [["Ca", "2a", 0, 0, 0], ["Ca", "2c", 0, 0.5, 0.25], ["Ge", "2b", 0, 0, 0.5], ["Si", "2d", 0, 0.5, 0.75], ["N", "8g", 0.1591, 0.2599, 0.6295]], "relaxed_in": "r²SCAN", "starting_structure": "a calculated one from the Open Quantum Materials Database"}, "values": {"host_band_gap_eV": 5.01, "stable_charges": null, "transition_levels": [{"charges": "+4/+2", "above_valence_band_eV": null, "below_conduction_band_eV": null}, {"charges": "+2/-1", "above_valence_band_eV": null, "below_conduction_band_eV": null}, {"charges": "-1/-2", "above_valence_band_eV": 0.81, "below_conduction_band_eV": 4.2}]}, "ground_state": {"method": "r²SCAN", "program": "our DFT code", "energy_above_hull_meV_per_atom": 16, "magnetic_order": "none"}, "notes_on_the_results": {"notes": ["Charges from +4 to −2 were calculated, in a supercell of 64 atoms whose images lie 10.3 Å apart. There, at one mean-value k-point, away from Γ, VASP relaxed 32 defect structures with PBEsol, and then, with r²SCAN, the best at each charge that the defect held. A relaxation stops, often at its first step in the second functional, once it is predicted to gain under 4 meV more in the first or 8 meV in the second, and that gain is counted. One that runs out of steps may have up to 50 meV left. The size correction (after Kumagai and Oba) uses a static permittivity of 11 to 21 by axis. Of two sites it is on the one that is lowest at a charge of −2, by 0.08 eV in PBEsol. Its other charges were started only there, and on another site its levels may differ.", "As the Fermi level rises through the gap, the defect's charge seems to go from +4 to +2, then −1, then −2. (+4/+2) isn't settled: at a charge of +3, no state was found that holds its electron, but with a calculated band mass of 0.37 free-electron masses that would be bound too tightly for a hydrogen-like model. Whatever that state's energy, the charges +4 and +2 cross 0.67 eV above the valence-band top and 4.34 eV below the conduction-band bottom. The charge of +2 may not be stable at all, since the state at a charge of +3 may lie lower. (+2/−1) isn't settled: at a charge of 0, a further hole may well be held like the one before it, but this method can't show by how much. Whatever that state's energy, the charges +1 and −1 cross 0.58 eV above the valence-band top and 4.43 eV below the conduction-band bottom, so the acceptor level is at least that deep. The charge of +2 may not be stable at all, since the state at a charge of 0 may lie lower. (−1/−2) lies 0.81 eV above the valence-band top and 4.20 eV below the conduction-band bottom.", "Counting from the valence-band top, the study from r²SCAN's energies, in the same gap, has (+4/−1) unsettled at 0.63 eV; (−1/−2) at 1.05 eV. That study's energy at a charge of −1 isn't plain r²SCAN's, whose self-interaction tends to spread a carrier. The trapped hole's energy is taken from its orbital, as calculated in the same structure without that carrier. Not all of that study's levels are settled.", "At a charge of −2, its 4 nearest N (at first 2.44 Å away) move about 0.1 Å outwards. At a charge of −1, with one unpaired electron and 53% of the atoms' spin on one N, its 4 nearest N (at first 2.44 Å away) move by 0.1 to 0.4 Å outwards. At a charge of +2, one N atom nearby moves 2.1 Å, and then has 1 N at 1.25 Å. At a charge of +4, one N atom nearby moves 2.4 Å, into the empty site, and then has 1 N at 1.13 Å.", "At a charge of +4, HSE06 leaves a force of 1.7 eV/Å, net of any in the perfect cell, on an atom, so that state might gain up to some tenths of an eV by relaxing. With self-interaction taken out, the study in r²SCAN traps a hole 1.05 eV from the valence-band top, at a charge of −1. Methods can differ by half an eV or more on such a carrier, even on one structure.", "These further numbers aren't settled. By HSE06's own states, at +4, +2, +1, 0, −1 and −2, (0/−1) lies 0.36 eV inside the valence band, and (+2/−1) lies 0.68 eV above the valence-band top.", "HSE06 often makes so wide a gap too narrow, by a few tenths of an eV or, in the widest, by over 2 eV, so levels may lie further from one edge or both than is given, and one just inside the true gap may be missed.", "The remaining notes are on the crystal's structure and ground state.", "The crystal lies 16 meV per atom above another structure of this formula, one from our own calculations in space group Pc."]}, "run_times": {"this_property": ["Our DFT code, r²SCAN single point (8 atoms, 108 k-points): 5 s on 4 vCPUs (AMD EPYC).", "Our DFT code, HSE06 single point with band energies (8 atoms, 4×4×4 k-mesh, bands at 2 k-points): 15 s on 16 vCPUs (AMD EPYC).", "Our DFT code, r²SCAN single point with band energies (8 atoms, 6×6×6 k-mesh, bands at 4 k-points): 7 s on 4 vCPUs (AMD EPYC).", "Our DFT code, r²SCAN DFPT Γ-point phonons, permittivity and Born charges with their ground state (8 atoms, 108 k-points, further k-points of its own for the field's response): 13 s on 16 vCPUs (AMD EPYC).", "pydefect, finite-size charge corrections, 44 runs: 2 to 4 s each on 4 vCPUs, summing to 96 s.", "Its runs, timed or not, include those on the perfect crystal, and the semilocal search for the defect's structures."]}}